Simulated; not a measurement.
{"formula": "CrBAsO", "space_group": "Pmc2_1", "property": "Bader charges", "method": {"name": "r²SCAN, with Bader's analysis of the density", "program": "our DFT code", "known_error": "In our tests on over 100 crystals, our DFT code's and VASP's mean charges of an element differed by 0.01 e in the median, and by about 0.3 e at most, in perchlorates, where our DFT code's match a calculation with all the electrons."}, "notes": ["A Bader charge is not an oxidation state: in a salt it's usually smaller, and in an alloy it also counts how the atoms share the space.", "Our own script averages the atoms' charges, and gives any maximum of the density on a bond between two like atoms of a non-metal or metalloid to those atoms.", "Electrons between the atoms, as in an electride, count as an atom's unless the density has a maximum there.", "The remaining notes are on the crystal's structure and ground state.", "r²SCAN can give a metal moments that are too large, or that the real one lacks, and can choose the wrong order."], "caution": "The crystal's structure or ground state is in some doubt; see the notes after the results.", "values": {"mean_charges_e": {"Cr": 0.72, "B": 1.33, "As": -0.46, "O": -1.6}, "mean_basin_volumes_Å3": {"Cr": 13.2, "B": 4.7, "As": 19.1, "O": 11.2}}, "structure": {"cell": {"a": 2.586, "b": 6.524, "c": 5.717}, "sites": [["Cr", "2a", 0, 0.068, 0], ["B", "2b", 0.5, 0.3359, 0.4033], ["As", "2b", 0.5, 0.3598, 0.7726], ["O", "2a", 0, 0.2268, 0.3341]], "relaxed_in": "r²SCAN", "starting_structure": "a calculated one from the Open Quantum Materials Database"}, "ground_state": {"method": "r²SCAN", "program": "our DFT code", "energy_above_hull_meV_per_atom": 591, "magnetic_order": "antiferromagnetic"}, "notes_on_the_results": {"notes": ["The remaining notes are on the crystal's structure and ground state.", "Another structure of this formula, one from OQMD in space group Pmc2_1 too but with its atoms arranged differently, lies 97 meV per atom below the crystal.", "The ground state's bands, in r²SCAN, touch or overlap only slightly, and that functional can close a real gap."]}, "run_times": {"this_property": ["Our DFT code, r²SCAN single point with Bader charges (16 atoms, 480 k-points, spin-polarised): 36 s on 16 vCPUs (AMD EPYC)."]}}